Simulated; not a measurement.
{"formula": "EuAmV2O8", "space_group": "I-4m2", "property": "orbital make-up of the electronic states", "method": {"name": "r²SCAN, with Löwdin's projections of the states", "program": "our DFT code", "known_error": "In our tests on 61 crystals, our DFT code and VASP agreed within 0.05 eV on a centre and 1 point on a share nine times in ten, but another choice of orbitals often changes a share by 10 to 60% of itself, and typically moves a centre by 0.1 eV, or by 0.3 for an early metal's d and 0.7 for a metal's p."}, "notes": ["Our DFT code projects the states on free atoms' orbitals, made orthogonal by Löwdin's method, and our own script averages over energy, so counts and shares are approximate.", "A shell's centre is the mean energy of the middle 80% of its filled states, over all its element's atoms, and its marks are the means around their 10% and 90% points. Its count includes its share of the bonds, so a formally empty shell has one too.", "What a shell has below the lowest energy that is counted, as in the 2s bands of N, O and F, is left out, so its count can be short.", "Energies are from the Fermi level, and states are counted down to −12 eV. A shell may have gaps between its marks, so its centre is a mean and needn't be a level. Weight in a distant band can pull a mark far out, and the centre too.", "In reality the 5f states of Am are much changed by spin–orbit coupling and by correlation, which are left out, so their figures are only a rough guide.", "Densities of states are of both spins, and are converged to about 5%, except beside narrow peaks and in dips. Those at the Fermi level are averaged over about 0.1 eV, so beside a steep edge they take in its tail.", "The rest of the states lies in shells that aren't named, such as most elements' outer s, or in no orbital, as between the atoms. Most metals' empty p shells aren't projected on, so their neighbours' counts and shares take in part of that weight.", "The d shells of Eu and Am are wide enough to take in part of the neighbours' states, so their weight in the filled states and at the Fermi level can be too high.", "These states are calculated without spin–orbit coupling, which would split Eu 4f.", "The remaining notes are on the crystal's structure and ground state.", "Nearly all the compounds of Am from which the hull is built are copies of like elements' compounds, so a missing competing phase is likelier than usual.", "r²SCAN can make the volume of a compound of divalent Eu 5% too small. It also binds trivalent Eu too weakly, by about 0.6 eV for each Eu atom beyond its usual error, in our test against measurement.", "A partly filled 5f shell has several states in r²SCAN, and a calculation can end in one that is up to 0.1 eV per atom above the lowest, with another gap and another ranking of the magnetic orders. In our tests against measurement, r²SCAN bound trivalent americium too weakly, by about 0.8 eV for each Am atom, and tetravalent by 0.4. So it can make americium divalent where it really isn't.", "The ground state's moments on americium are the spins alone, without the orbital moments that spin–orbit coupling brings. In trivalent americium, the usual kind, the orbital moment cancels the spin, so americium may really have no moment.", "r²SCAN can give a metal moments that are too large, or that the real one lacks, and can choose the wrong order."], "caution": "The crystal's structure or ground state is in some doubt; see the notes after the results.", "structure": {"cell": {"a": 7.28, "c": 6.392}, "sites": [["Eu", "2a", 0, 0, 0], ["Am", "2c", 0, 0.5, 0.25], ["V", "2b", 0, 0, 0.5], ["V", "2d", 0, 0.5, 0.75], ["O", "8i", 0.1822, 0, 0.6692], ["O", "8i", 0.32, 0, 0.0784]], "relaxed_in": "r²SCAN", "starting_structure": "a guess, made by putting other elements into another crystal's structure, with its cell estimated from like compounds, by learned potentials and a fit to DFT's volumes"}, "values": {"filled_shells": {"Eu 5d": {"electrons_per_atom": 1.0, "centre_eV": -4.17, "lower_mark_eV": -5.4, "upper_mark_eV": -2.7}, "Eu 4f": {"electrons_per_atom": 6.2, "centre_eV": -1.1, "lower_mark_eV": -1.9, "upper_mark_eV": -0.7}, "Am 6d": {"electrons_per_atom": 1.2, "centre_eV": -4.33, "lower_mark_eV": -5.4, "upper_mark_eV": -2.8}, "Am 5f": {"electrons_per_atom": 6.1, "centre_eV": -0.93, "lower_mark_eV": -3.0, "upper_mark_eV": -0.2}, "V 3d": {"electrons_per_atom": 2.9, "centre_eV": -4.63, "lower_mark_eV": -5.4, "upper_mark_eV": -3.5}, "O 2p": {"electrons_per_atom": 4.7, "centre_eV": -3.62, "lower_mark_eV": -5.2, "upper_mark_eV": -2.2}}, "states_at_the_fermi_level_per_eV_per_atom": 0.78, "mean_states_per_eV_per_atom_in_ranges_from_the_fermi_level": {"−1.5 to 0 eV": 0.66, "−0.3 to 0 eV": 0.33, "0 to 0.3 eV": 0.28, "0 to 1.5 eV": 0.11}, "shares_at_the_fermi_level_percent": {"Eu 4f": 53, "Am 5f": 37, "O 2p": 7, "V 3d": 1, "the rest": 2}, "states_at_the_fermi_level_per_eV_per_atom_of_its_element": {"Eu 5d": 0.021, "Eu 4f": 4.95, "Am 6d": 0.037, "Am 5f": 3.41, "V 3d": 0.053, "O 2p": 0.082}}, "ground_state": {"method": "r²SCAN", "program": "our DFT code", "energy_above_hull_meV_per_atom": 0, "magnetic_order": "ferromagnetic", "kind_of_order_is_decided_in_this_method": false}, "notes_on_the_results": {"notes": ["Within 1.5 eV of the Fermi level the density of states, per eV and atom and averaged over about 0.1 eV, is highest (1.19) at −0.75 eV. It stays above half of that from −1.08 to −0.58 eV. Unaveraged, it is under 0.002, as in a gap or a very light band, from about +0.61 to +1.61 eV.", "The remaining notes are on the crystal's structure and ground state.", "Its Eu has a moment of about 6 μB, which marks it as trivalent, or nearly so. The real trivalent ion has no moment in its ground state, since its orbital moment, which is left out here, cancels its spin. r²SCAN also puts its one empty majority-spin 4f level at or just above the Fermi level, which closes any real gap or makes it far too narrow.", "The magnetic order is undecided, since the lowest states are too close to rank with confidence.", "A distortion to a lower symmetry strains the crystal by up to 0.9% and shifts atoms by up to 0.02 Å, which is averaged out in the structure that is given.", "The ground state's Fermi level lies less than 0.1 eV below a gap of about 0.4 eV, with 1 hole between them for every 12 atoms. r²SCAN puts europium's filled 4f states too high, which often closes a gap, and then makes its magnetic order unreliable. In that functional the crystal's electrons nearly fill whole bands, so the real one may well be a semiconductor. r²SCAN puts the filled 5f levels of americium too high and the empty ones too low, which can close a gap, and then makes its magnetic order unreliable."]}, "run_times": {"this_property": ["Our DFT code, r²SCAN single point with density of states (24 atoms, 196 k-points, 1,008-point k-mesh for the density of states, spin-polarised): 16 min on 16 vCPUs (Intel Xeon)."]}}